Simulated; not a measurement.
{"formula": "Ga2Te5", "space_group": "Cmc2_1", "property": "point defect", "of": {"defect": "F on Te's site", "site": ["Te", "4a", 0, 0.1442, 0.5707]}, "method": {"name": "HSE06 supercell at one k-point, with the atoms held where r²SCAN+rVV10 left them after a search in PBEsol, and corrected for its size", "program": "VASP 6.6.1, with our DFT code for the band gap and the permittivities, and pydefect 0.10.1 for the correction"}, "notes": ["Only the nearest neighbours are listed, so longer bonds may be left out.", "The remaining notes are on the crystal's structure and ground state.", "Without spin–orbit coupling, a narrow gap in r²SCAN+rVV10 of a compound of Sb, Te, Hg or Tl can be too wide as well as too narrow."], "caution": "The crystal's structure or ground state is in some doubt; see the notes after the results.", "values": {"host_band_gap_eV": 1.24, "stable_charges": [1, -1], "transition_levels": [{"charges": "+1/-1", "above_valence_band_eV": 0.89, "below_conduction_band_eV": 0.35}]}, "structure": {"cell": {"a": 4.163, "b": 16.073, "c": 13.551}, "sites": [["Ga", "4a", 0, 0.0042, 0], ["Ga", "4a", 0, 0.3868, 0.343], ["Te", "4a", 0, 0.014, 0.802], ["Te", "4a", 0, 0.1442, 0.5707], ["Te", "4a", 0, 0.239, 0.2692], ["Te", "4a", 0, 0.3083, 0.9193], ["Te", "4a", 0, 0.3969, 0.5416]], "relaxed_in": "r²SCAN+rVV10", "starting_structure": "a guess, made by putting other elements into another crystal's structure, and relaxing or resizing it with learned potentials"}, "ground_state": {"method": "r²SCAN+rVV10", "program": "our DFT code", "energy_above_hull_meV_per_atom": 8, "magnetic_order": "none"}, "notes_on_the_results": {"notes": ["Charges from +1 to −1 were calculated, in a supercell of 56 atoms whose images lie 10.2 Å apart. There, at one mean-value k-point, away from Γ, VASP relaxed 13 defect structures with PBEsol, and then, with r²SCAN+rVV10, the best at each charge that the defect held. A relaxation stops, often at its first step in the second functional, once it is predicted to gain under 4 meV more in the first or 8 meV in the second, and that gain is counted. One that runs out of steps may have up to 50 meV left. The size correction (after Kumagai and Oba) uses a static permittivity of 13 to 92 by axis. Of three sites it is on the one that is lowest at a charge of +1, by 0.09 and 0.63 eV in PBEsol. Its other charges were started only there, and on another site its levels may differ. Of the five sites that Te has, only three were calculated.", "VASP then ran HSE06 on three of the defect's structures and on the perfect cell, with the atoms held. Those are the states that were stable in r²SCAN or might become so, and the hybrid hasn't tested any other charge. The valence-band top is the perfect cell's highest level, moved by r²SCAN's step from its k-point to the true top, and the gap of 1.2 eV is HSE06's by our DFT code. These values leave out spin–orbit coupling, which narrows the ground state's gap by 0.06 eV.", "As the Fermi level rises through the gap, the defect's charge goes from +1 to −1. (+1/−1) lies 0.89 eV above the valence-band top and 0.35 eV below the conduction-band bottom. It takes more than one electron at once (negative U), and there the charge 0 lies 0.18 eV higher.", "Counting from the valence-band top, the study from r²SCAN+rVV10's energies, in the same gap, has (+1/−1) at 0.73 eV.", "At a charge of +1, it has 1 Ga at 1.81 Å and 2 Te at 3.06 Å, where Te had 1 Ga at 2.57 Å and 2 Te at 3.02 Å, and lies 0.8 Å off the site. At a charge of −1, it has 1 Ga at 1.85 Å, where Te had 1 Ga at 2.57 Å and 2 Te at 3.02 Å (of which 2 Te are now 3.42 to 3.54 Å away), and lies 1.0 Å off the site, and one Ga atom has moved 0.9 Å towards the defect's site.", "The remaining notes are on the crystal's structure and ground state.", "The crystal lies 8 meV per atom above another structure of this formula, one from the Materials Project in space group I4/m."], "on_the_method": {"known_error": "Twenty donors' levels were 0.13 eV from measured ones on average, but the eight deeper than 0.1 eV were 0.3 off and the worst 1.2."}}, "run_times": {"this_property": ["Our DFT code, r²SCAN single point, 2 runs (14 atoms): 18 s (24 k-points) and 36 s (96 k-points) on 4 vCPUs (AMD EPYC).", "Our DFT code, r²SCAN single point with band energies, 2 runs (14 atoms, 24 k-points): 16 s (bands at 34 k-points) and 19 s (bands at 52 k-points) on 16 vCPUs (AMD EPYC).", "Our DFT code, HSE06 single point with band energies (14 atoms, 40 k-points, bands at 5 k-points): 3.9 min on 32 vCPUs (AMD EPYC).", "Our DFT code, r²SCAN single point with band energies (14 atoms, 81 k-points, bands at 4 k-points): 33 s on 4 vCPUs (AMD EPYC).", "Our DFT code, r²SCAN DFPT Γ-point phonons, permittivity and Born charges with their ground state (14 atoms, 81 k-points, 144-point k-mesh for the density and further k-points of its own for the field's response): 4.2 min on 16 vCPUs (AMD EPYC).", "pydefect, finite-size charge corrections, 14 runs: 2 to 4 s each on 4 vCPUs, summing to 48 s.", "Its runs, timed or not, include those on the perfect crystal, and the semilocal search for the defect's structures."]}}